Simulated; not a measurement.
{"formula": "Sc3MnCu2", "space_group": "P4/mmm", "property": "magnetocrystalline anisotropy and orbital moments", "method": {"name": "r²SCAN with spin–orbit coupling, in the projected form, by second variation, summed by tetrahedra", "program": "dft", "known_error": "On 20 ferromagnetic metals in our tests, given their measured structures and orders, it had the measured easy direction for 16 and the anisotropy constant within a factor of two for 10, but another order can reverse its sign. r²SCAN has no unique form for spins that can tilt. On 60 random magnets with small cells, in the DFT code but with smearing, older PAW data and coarser k-meshes, the spin–orbit part in its multicollinear form, which we trust less, differed from the projected form's by a median of 21%, and had the other sign for 6. In the projected form, second variation came within 10% of self-consistent runs for 56 of the 58 of those that had both."}, "notes": ["In the calculated order, spins are opposed in half of the Mn–Mn pairs at 3.24 Å and in all at 4.58 Å. The real crystal's pattern can be another.", "The anisotropy is for 0 K, and includes the dipolar energy. We haven't tested the orbital moments against measurements.", "The remaining notes are on the crystal's structure and ground state.", "r²SCAN can give a metal moments that are too large, or that the real one lacks, and can choose the wrong order."], "caution": "The crystal's structure or ground state is in some doubt; see the notes after the results.", "values": {"anisotropy_constant_MJ_per_m3": 0.052, "anisotropy_energy_meV_per_magnetic_atom": 0.034, "easy_axis": "a", "hard_axis": "b", "direction_is_clear_of_the_k_point_error": true, "orbital_moments_μB": {"spins along a": {"Mn": 0.007}, "spins along c": {"Mn": 0.009}}}, "structure": {"cell": {"a": 3.24, "c": 10.16}, "sites": [["Sc", "1a", 0, 0, 0], ["Sc", "2g", 0, 0, 0.3188], ["Mn", "1d", 0.5, 0.5, 0.5], ["Cu", "2h", 0.5, 0.5, 0.1632]], "relaxed_in": "r²SCAN", "starting_structure": "a calculated one from the Alexandria database"}, "ground_state": {"method": "r²SCAN", "program": "dft", "energy_above_hull_meV_per_atom": 35, "magnetic_order": "antiferromagnetic"}, "notes_on_the_results": {"notes": ["Spin–orbit coupling is added to the collinear state by second variation. In r²SCAN the spin moments within atomic spheres are Mn ±3.94 μB.", "The easiest direction is a. Spins along c cost 0.0343 meV per magnetic atom more, and along b, the hardest, 0.0772. The barrier between the first two is K = 0.052 MJ/m³. The order has less symmetry than the crystal, and this is for the domain whose spins are reversed by the shortest step along b and kept by that along a.", "In meV per magnetic atom, the energy along c less that along a is made of −0.010 from spin–orbit coupling in second variation with smearing, +0.001 from removing the smearing and +0.044 from the dipolar fields between the atoms (without a sample's shape). Half the change in each element's spin–orbit energy is Sc −0.009, Mn −0.007, Cu +0.006. That splits what two elements cause together equally between them, and would add up to the first part if second order were exact.", "Orbital moments are means over a site's atoms, projected on orthogonalised (Löwdin) atomic orbitals, in second variation, and positive where parallel to the atom's spin.", "The dipolar part is summed over the spin density of the run without spin–orbit coupling. It leaves out each atom's field on itself, taking an atom to be all the points that lie nearest to it. With touching spheres as the atoms, it would be +0.039 meV per magnetic atom, in place of +0.044.", "In its projected form, r²SCAN sees the spin density only along the direction that is being tested, so a tilt of the spins away from that direction has no exchange field.", "The finest k-mesh has 1,760 points. The directions' energies are summed on it by tetrahedra, which have no smearing but converge more slowly with the k-mesh. The density, the spin and orbital moments and the elements' shares have a Gaussian smearing of 0.1 eV. The PAW data and the cutoff, of 528 eV, are the defaults of the DFT code.", "The remaining notes are on the crystal's structure and ground state.", "In its magnetic order, a distortion strains the crystal by up to 1.4%, which is averaged out in the structure that is given."]}, "run_times": {"this_property": ["r²SCAN single point (12 atoms, 220 k-points, spin-polarised): 31 s on 8 vCPUs (Intel Xeon).", "NumPy and SciPy, dipolar sum over the spin density: 6 s on 8 vCPUs (Intel Xeon).", "r²SCAN single point with force-theorem magnetic anisotropy, continued from the converged state, 2 runs (12 atoms, 220 k-points, spin-polarised): 2.1 min and 7.0 min (1,760-point k-mesh for the non-self-consistent bands) on 8 vCPUs (Intel Xeon).", "Together these used 78 vCPU-minutes."]}}